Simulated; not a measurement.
{"formula": "Zr2Nb4In3C3", "space_group": "C2/c", "property": "barrier to an atom's migration", "of": {"atom": "Nb", "mechanism": "vacancy", "path": "the easiest"}, "method": {"name": "r²SCAN in a supercell, on paths from nudged elastic bands in the learned potential PET-MAD", "program": "The DFT code, with UPET 0.3.1 and ASE 3.30 for the paths", "known_error": ""}, "notes": ["The barrier is the least energy, above the lowest form of one isolated vacancy, at which the hops that were found join into an endless path. The energy to make the vacancy, its binding to other defects, and zero-point motion are left out.", "The supercell has 72 atoms and repeats every 9.7 Å, with the crystal's lattice held. The vacancy is neutral, since the crystal is a metal.", "The potential's own figures and the size corrections come from structures that the learned potential PET-MAD relaxed and DFT didn't. The potential was trained on r²SCAN.", "Only hops between Nb's own sites were tried, though in an alloy a path through another element's may be lower.", "Each energy has its own size correction, for the strain between the defect and its periodic copies, which the potential finds in a cell of 288 atoms.", "The limiting hop is that of DFT's path, and needn't be the one that sets the potential's own barrier.", "An element's sites are numbered in the order in which the structure lists them.", "The search follows a limited number of forms and hops, and can miss a lower path.", "Fixed settings of the search for hops, unless a run says otherwise: BFGS relaxes the defect's forms to 0.015 eV/Å or for 150 steps, whichever comes first. Each hop is first relaxed halfway along, in up to 5 of the roomiest ways past the atoms in between. Only hops that may bear on a barrier, and a few more, get a band, by one of those ways. Another way gets one only if its middle lies below that band's top, so a lower way can be missed. A band starts with 5 to 9 images between its ends, and has springs of 1 eV/Å² and the improved tangent. FIRE moves it to 0.3 eV/Å or for 25 steps, and then, with its top image climbing and looser limits for the others, to 0.04 eV/Å or for 80 steps. A band that passes a resting place is split there. A top image that hasn't settled is then moved on its own, by BFGS. A hop is given up if its ends relax to other places, if over 0.12 eV/Å is left on its top image, or if an atom jumps over 2.2 Å between images. In a larger cell BFGS relaxes each form and saddle to 0.01 eV/Å or for 110 steps, with a saddle kept from moving along its unstable mode, or along its band if none is found. It counts as lost there if its fastest atom's distance to one of its 4 nearest neighbours changes by over 0.3 Å. Any band still running 120 minutes into the search is stopped, and so is any relaxation at 180 minutes.", "Fixed settings of the denser bands in PET-MAD: up to 12 hops that still have no saddle, and may decide the easiest path or the barrier that was asked for, get such bands from two starts, and keep the lower. Those have 7 to 35 images between their ends, whatever number the run has set, and springs of 5 eV/Å². FIRE moves them whole for up to 250 steps, and only then do their top images climb, by BFGS. They are given up 220 minutes into the search, and in this potential the search's other two limits on time are 180 minutes longer than usual.", "Fixed settings of DFT's correction of a hop: it takes up to 10 quasi-Newton steps, which start from the potential's force constants and move no atom over 0.2 Å. They end once the next is predicted to change the energy by under 0.02 eV, or 0.06 after the last that is allowed, and that change is added. A saddle whose first forces reach 0.15 eV/Å (rms) is also tested by a step off it, if any step is left."], "caution": "Some of these results are doubtful; see the notes after them.", "values": {"barrier_eV": 4.21, "path_crosses_the_crystal": "along one line in the ab plane", "hops_calculated_in_DFT": [{"between": "Nb1 and Nb1", "length_Å": 3.01, "saddle_above_the_lowest_form_eV": 4.17}, {"between": "Nb2 and Nb2", "length_Å": 3.01, "saddle_above_the_lowest_form_eV": 4.17}, {"between": "Nb1 and Nb2", "length_Å": 3.18, "direction": "in the ab plane", "saddle_above_the_lowest_form_eV": 4.21}, {"between": "Nb1 and Nb2", "length_Å": 3.01, "saddle_above_the_lowest_form_eV": 4.22}, {"between": "Nb1 and Nb2", "length_Å": 3.25, "direction": "along a", "saddle_above_the_lowest_form_eV": 4.25}], "energy_above_the_lowest_form_eV": {"Nb1": 0.0, "Nb2": 0.01}, "neighbours_of_the_moving_atom": {"at_the_limiting_saddle": "1 C at 2.04 Å, 2 more C at 2.40 Å and 2 Zr at 2.67 Å", "nearest_other_atom_there": "In at 2.80 Å", "nearest_C_there_had_they_not_moved": "1.72 Å", "nearest_C_when_it_is_on_its_lattice_site": "3 at 2.19 Å"}, "size_correction_in_the_barrier_eV": -0.1, "by_the_learned_potential_alone": {"barrier_eV": 3.84, "energies_along_the_limiting_hop_without_size_correction_eV": [0.01, 1.13, 3.46, 4.31, 3.49, 1.21, 0.0], "limiting_hop_bows_by_Å": 0.3}}, "structure": {"cell": {"a": 9.673, "b": 5.587, "c": 15.02, "beta": 102.51}, "sites": [["Zr", "8f", 0.0507, 0.0817, 0.9091], ["Nb", "8f", 0.11, 0.4116, 0.0799], ["Nb", "8f", 0.2255, 0.4191, 0.4201], ["In", "4e", 0, 0.5579, 0.25], ["In", "8f", 0.1801, 0.096, 0.2514], ["C", "4c", 0.25, 0.25, 0], ["C", "8f", 0.0851, 0.2546, 0.5]], "relaxed_in": "r²SCAN", "starting_structure": "a calculated one from the Open Quantum Materials Database"}, "ground_state": {"method": "r²SCAN", "program": "dft", "energy_above_hull_meV_per_atom": 0, "magnetic_order": "none"}, "notes_on_the_results": {"notes": ["As the potential relaxes it, without DFT, the vacancy is lowest at Nb2. It is 0.01 eV higher at Nb1.", "On the potential's vacancy and saddle, r²SCAN found forces of 0.20 eV/Å (rms). Relaxing them in r²SCAN moved atoms by up to 0.10 Å. That took 1 step for the vacancy and 1 step for the saddle.", "Of 16 candidate hops, the potential has a finished band for 6. The search dropped 9 of the 16 beforehand, for lying over about 5 eV halfway or for sliding to another resting place. With no correction for the cell's size, it has the limiting hop's top at 4.31 eV. The lowest hop that this calculation left to the potential is one from Nb1 to Nb2, of 3.25 Å in the ab plane, with its top at 4.61 eV. Those with no finished band include one from Nb2 to Nb2, of 5.93 Å, whose roughly relaxed middle lies at 4.67 eV (though its saddle is probably over 6.71).", "By the potential alone, on structures that it relaxed and with its size corrections, joining hops into one network in the ab plane takes 0.37 eV more than its own easiest path.", "No barrier is given for all three directions, since the lowest path that was found between Nb's own sites needs a hop of 5.93 Å, while In's lie 3.06 Å from them, so that a cycle of jumps through those, which isn't tried, may be lower.", "The potential's own barrier is rough, as any over 3 eV is, since a potential learns few cells that are so squeezed.", "In the supercell the potential has 3.98 eV for the saddle that limits its own easiest path, and on the same structures, with no atom moved, a second potential, PET-OMat, has 3.80 eV."]}, "run_times": {"this_property": ["The learned potential PET-MAD, relaxations and nudged elastic bands for a vacancy's hops, then single points of the smaller cell in PET-OMat (71 atoms, at least 6 paths, minima and saddles relaxed again with 287 atoms): 9.6 min on 16 vCPUs (AMD EPYC).", "The learned potential PET-MAD, finite-difference Hessian to precondition DFT's steps, 7 runs (71 atoms): 42 to 48 s each on 4 vCPUs (Intel Xeon), summing to 5.2 min.", "r²SCAN single point, 19 runs (71 atoms, 45 k-points): 81 s to 5.6 min each on 16 vCPUs (Intel Xeon), summing to 64 min.", "Together these used 20 vCPU-hours."]}}